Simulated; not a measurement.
{"material": "amorphous Ba₀.₆Si₀.₄O₁.₄ on Ge₇Sn", "family": "amorphous insulators on silicon, germanium and other cubic channels", "design": {"channel": "Ge7Sn", "host": "Ba", "guest": "Si", "share": 0.4, "nitrogen": 0}, "what": "band alignment of amorphous Ba₀.₆Si₀.₄O₁.₄ and Ge₇Sn(001), as the mean of 10 stacks", "method": "A stack is periodic, with two abrupt interfaces on Ge₇Sn(001), and has no native oxide, interlayer, hydrogen or fixed charge. The insulator has just enough extra anions to take the electrons of the faces' cut bonds. The channel is an unstrained, ordered cell of eight atoms, and not a random alloy. The insulator was melted and quenched between the faces by the learned potential PET-MAD, with every mass set to 25 u, under restraints that keep the channel whole, its back bonds free of anions, the anions apart and the film unpolarised. Then r²SCAN relaxed it for up to about eight steps at one k-point, with the channel's inner planes held, and lined up the two sides by the potentials at their atoms. The insulator's edges are medians over 6 cells of the glass alone, which PET-MAD quenched and r²SCAN relaxed. They are from PBE0 with 1/ε∞ of exact exchange, in one snapshot of PET-MAD's zero-point and 300 K vibrations. The channel's edges are HSE06's at r²SCAN's lattice, with the valence edge raised as spin–orbit coupling raises r²SCAN's. The code is our DFT code, but for the channel's lattice and spin–orbit shift and the glass's ε∞, which are VASP's. The optical permittivity is from r²SCAN in VASP.", "check_against_measurements": {"summary": "This method failed its check, against internal photoemission from one group on 12 channels and photoemission from seven groups on silicon. Between channels, a change in the insulator's conduction edge over the channel's valence edge was 0.68 eV off (root mean square), where 0.5 was allowed and predicting no change gives 0.70. A change of insulator was 0.69 eV off for electrons, against 0.64, and 0.87 for holes, against 0.92. Without silica, both were about twice as far off as predicting no change. Against internal photoemission, the conduction edges of insulators other than silica lay 0.5 eV too low on silicon, on average, and 0.5 eV too high on germanium. Barriers for holes were 0.7 eV too high on average, and Al₂O₃'s and HfO₂'s on silicon 0.9 to 2.3 eV too high. Nine of the alloy channels weren't compared, SiGe among them. The channel's gap, which the barrier for electrons subtracts, is unchecked, as are the density, the permittivity and the bonds.", "properties": {}}, "caveats": ["The potential feels no long-range field, and it sets where the ions near the interface end up, and so the interface's dipole. Melting eight pairs again in r²SCAN moved their mean barriers by up to 0.7 eV, and the standard errors leave that out.", "A stack has a gap if r²SCAN gives it over 0.3 eV at its one k-point. The others are averaged in, and the mean is unsound if they are the majority.", "By our own rule, a cell is partly crystallised if its cations' strongest Bragg peak is over half a perfect crystal's. Glassy ones have 0.15 to 0.4 of it, and some lie between.", "The hybrid's gaps of these glasses can miss those of real films by about 2 eV either way. Silica's is 9.9 eV against a measured 8.9 (Afanas'ev and Stesmans, 2000)."], "caution": "Some of these results are doubtful; see the notes after them.", "percent_of_stacks_with_a_gap": 70.0, "channel_gap_ev": 0.019, "values": {"electron_barrier_ev": 3.412, "hole_barrier_ev": 2.848, "insulator_gap_ev": 6.279, "density_g_cm3": 4.398, "optical_permittivity": 2.859}, "standard_errors_of_sampling": {"electron_barrier_ev": 0.157, "hole_barrier_ev": 0.146, "insulator_gap_ev": 0.208, "density_g_cm3": 0.024, "optical_permittivity": 0.014}, "standard_deviation_between_stacks_ev": 0.32, "with_the_glass_edges_from": {"r2scan": {"electron_barrier_ev": 2.681, "hole_barrier_ev": 1.131}, "hse06": {"electron_barrier_ev": 2.887, "hole_barrier_ev": 1.862}, "dielectric_dependent_pbe0_at_rest": {"electron_barrier_ev": 3.506, "hole_barrier_ev": 2.818}}, "partly_crystallised_but_counted_with_the_rest": {"stacks": "0 of 10", "cells_of_the_glass": "0 of 6"}, "definitions": "The barrier for holes is the channel's valence edge less the insulator's, and that for electrons is the insulator's conduction edge less the channel's. By our own rule, the glass's valence edge passes over one filled level for every 20 anions, which in oxides usually puts it 0.2 to 0.7 eV under the highest, and with nitrogen can put it further. Its conduction edge passes over up to as many empty levels that are spread over fewer than ten atoms.", "notes_on_the_results": {"caveats": ["The channel has next to no gap in this calculation, and any that the real one has would lower the barrier for electrons."]}, "run_times": ["r²SCAN and HSE06 on the channel's crystal in our DFT code (8 atoms): 55 s on 16 vCPUs (Intel Xeon).", "melt, quench and vibrations of the glass with PET-MAD, 6 runs (101 atoms): 2,441 to 2,555 s each on 4 vCPUs (AMD EPYC).", "r²SCAN relaxation of the glass in our DFT code, 6 runs (101 atoms): 226 to 687 s each on 16 vCPUs (AMD EPYC, Intel Xeon).", "levels of the glass in our DFT code, once with HSE06 and twice with dielectric-dependent PBE0, 6 runs (101 atoms): 217 to 261 s each on 16 vCPUs (AMD EPYC).", "melt and quench of the insulator on the channel with PET-MAD, 10 runs (236 atoms): 516 to 1,487 s each on 16 vCPUs (AMD EPYC, Intel Xeon).", "r²SCAN relaxation of the stack in our DFT code, 10 runs (236 atoms): 444 to 977 s each on 16 vCPUs (AMD EPYC, Intel Xeon)."]}